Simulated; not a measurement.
{"formula": "Rb2PO3F", "space_group": "Pnma", "property": "Seebeck coefficient against doping and temperature", "of": {"carriers": "electrons"}, "method": {"name": "Boltzmann equation at a constant relaxation time, on r²SCAN's bands with spin–orbit coupling", "program": "The DFT code and BoltzTraP2 26.3.1", "known_error": "In our only tests with gaps over 1 eV in r²SCAN, on three oxides and TiCoSb, whose gaps reach 2.2 eV, it fell short of all 14 measured coefficients, typically by a third. Our checks add no k-points between the lines that a note describes, so a value can occasionally be off by several times what they show, above all where many bands cross near an edge, as in a supercell."}, "notes": ["Each mass is that of one parabolic band with as many electrons and the same conductivity or Seebeck coefficient.", "The values without an axis are for grains of all orientations side by side.", "While one sign of carrier conducts, the coefficient depends on how the relaxation time changes with energy, and not on its length. The second set of values has scattering in proportion to the density of states, which in doped crystals missed measurements by more, nearly always falling short, and sometimes had the wrong sign.", "The highest power factor is sought among the dopings of 10¹⁷ to 10²¹ per cm³ that give the coefficient the carriers' own sign, and leave the Fermi level within 0.5 eV of the gap.", "Doping only moves the Fermi level in the static crystal's bands, which is crude at 10²¹ per cm³. Phonon drag and polarons are left out, and whether the crystal can be so doped or so heated isn't calculated.", "The remaining notes are on the crystal's structure and ground state.", "The gap in r²SCAN is typically 20 to 30% too narrow, by our tests."], "values": {"net_doping_per_cm3": [1e+18, 1e+19, 1e+20, 1e+21], "seebeck_coefficient_microvolt_per_K": {"300 K": [-401, -210, -67, null], "600 K": [-491, -295, -122, null], "900 K": [-544, -347, -163, null]}, "seebeck_coefficient_with_scattering_by_density_of_states_microvolt_per_K": {"300 K": [-357, -170, -44, null], "600 K": [-445, -251, -87, null], "900 K": [-496, -300, -122, null]}, "seebeck_coefficient_by_axis_microvolt_per_K": {"a": {"300 K": [-401, -210, -67, null], "600 K": [-491, -295, -122, null], "900 K": [-544, -347, -163, null]}, "b": {"300 K": [-401, -210, -67, null], "600 K": [-491, -295, -122, null], "900 K": [-544, -347, -164, null]}, "c": {"300 K": [null, null, -67, null], "600 K": [-490, -295, -121, null], "900 K": [-544, -347, -163, null]}}, "conductivity_over_relaxation_time_1e18_per_ohm_m_s": {"300 K": [0.057, 0.57, 5.5, null], "600 K": [0.056, 0.56, 5.5, null], "900 K": [0.055, 0.55, 5.4, null]}, "conductivity_over_relaxation_time_by_axis_1e18_per_ohm_m_s": {"a": {"300 K": [0.063, 0.63, 6.1, null], "600 K": [0.062, 0.62, 6.0, null], "900 K": [0.061, 0.61, 5.9, null]}, "b": {"300 K": [0.055, 0.55, 5.3, null], "600 K": [0.054, 0.54, 5.2, null], "900 K": [0.053, 0.53, 5.2, null]}, "c": {"300 K": [null, null, 5.2, null], "600 K": [0.053, 0.53, 5.2, null], "900 K": [0.052, 0.52, 5.1, null]}}, "fermi_level_above_the_conduction_band_bottom_eV": {"300 K": [-0.05, 0.02, 0.16, null], "600 K": [-0.16, -0.04, 0.14, null], "900 K": [-0.3, -0.11, 0.12, null]}, "conductivity_mass_in_electron_masses": {"300 K": [0.49, 0.49, 0.51, null], "600 K": [0.5, 0.5, 0.51, null], "900 K": [0.51, 0.51, 0.52, null]}, "seebeck_mass_in_electron_masses": {"300 K": [0.49, 0.49, 0.49, null], "600 K": [0.49, 0.49, 0.49, null], "900 K": [0.49, 0.49, 0.5, null]}, "highest_power_factor_over_relaxation_time_1e10_W_per_m_K2_s": {"300 K": 2.9, "600 K": 8.1, "900 K": 15}, "doping_at_that_power_factor_per_cm3": {"300 K": 3e+19, "600 K": 9e+19, "900 K": 2e+20}, "seebeck_coefficient_at_that_power_factor_microvolt_per_K": {"300 K": -132, "600 K": -132, "900 K": -134}, "gap_of_these_bands_eV": 5.19}, "structure": {"cell": {"a": 7.898, "b": 6.116, "c": 10.511}, "sites": [["Rb", "4c", 0.0037, 0.25, 0.2158], ["Rb", "4c", 0.1713, 0.25, 0.5796], ["P", "4c", 0.2421, 0.25, 0.9158], ["O", "4c", 0.3068, 0.25, 0.0511], ["O", "8d", 0.2251, 0.5417, 0.343], ["F", "4c", 0.0346, 0.25, 0.933]], "relaxed_in": "r²SCAN", "starting_structure": "a measured one from the Crystallography Open Database"}, "ground_state": {"method": "r²SCAN", "program": "dft", "energy_above_hull_meV_per_atom": 0, "magnetic_order": "none"}, "notes_on_the_results": {"notes": ["The bands have a gap of 5.19 eV, against a gap of 5.19 eV without spin–orbit coupling.", "Within 0.3 eV of their bottom, the conduction bands have minima at Γ (one valley).", "The sums count the calculated bands' states within 1.2 eV of the band edges, with BoltzTraP2's limit on the Fermi function's argument (fd._FD_XMAX) set to 60. For the second set, our script finds the mean squared velocity at each energy in bins of 0.005 meV, on up to eight randomly shifted k-meshes.", "BoltzTraP2 interpolated the bands from 191 k-points that symmetry leaves distinct, and misses further points near the edges by about 1 meV. The crystal's lattice planes lie up to 10.5 Å apart, so each k-point near a band edge was put on a line of 12 across the zone, at right angles to those planes. As a check, the sums were repeated with lines of half as many, and with a Fourier series that is smoother from one line to the next, each time with other random shifts. That changes the given tables of Seebeck coefficients and conductivities by 5% or less, with a coefficient's size taken as at least 86 μV/K and at most 500. Any that it changes by over 5%, or doesn't give, is null, as is an axis's coefficient wherever its conductivity is. So is any mass or power factor that rests on one, or itself changes by over 10%, or whose best doping isn't settled.", "A Seebeck coefficient is also null where the Fermi level would lie over 0.5 eV beyond the gap, which wasn't calculated."]}, "run_times": {"this_property": ["r²SCAN+SOC single point with band energies, 3 runs (28 atoms, 24 k-points): from 31 s (bands at 20 k-points) to 63 s (bands at 56 k-points) on 16 vCPUs (AMD EPYC), summing to 2.3 min.", "r²SCAN+SOC single point with band energies (28 atoms, 24 k-points, bands at 114 k-points): 4.2 min on 16 vCPUs (Intel Xeon).", "BoltzTraP2, band interpolation and Boltzmann transport, 3 runs (28 atoms, 14 bands): from 15 s to 21 s (both of those: 191 irreducible k-points) on 4 vCPUs (AMD EPYC), summing to 56 s.", "BoltzTraP2, band interpolation and search for valleys (28 atoms, 14 bands, 83 irreducible k-points): 2 s on 4 vCPUs (AMD EPYC).", "Together these used 1.8 vCPU-hours."]}}